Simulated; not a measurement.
{"material": "amorphous Hf₅₇Al₂₃Mg₂₀ oxide", "nominal_atomic_percent": {"Al": 8.57, "Hf": 21.23, "Mg": 7.45, "O": 62.76}, "how_its_cells_were_made": "The learned potential PET-MAD-S 1.6 cooled 6 melts of about 98 atoms (starting temperature 4000 to 4400 K) at 89 to 96 K/ps, with its pressure corrected to DFT's, to 45% of their starting temperature, and then to 300 K in a few ps. VASP, in r²SCAN+rVV10 without spin, then relaxed each glass's atoms and volume at 0 K. Springs kept the hot anions from pairing. So fast a quench leaves more disorder than a real glass has, and the composition may really crystallise or unmix.", "cell": "Number 6 of 6. One cell's values scatter about the glass's.", "atoms_in_the_cell": {"Al": 8, "Hf": 21, "Mg": 7, "O": 61}, "structure": {"method": "A learned potential's quench, last relaxed in r²SCAN+rVV10 by our DFT code.", "cubic_cell_side_angstrom": 10.364, "positions_angstrom": {"Al": [[10.21, 3.2, 1.53], [3.42, 3.1, 1.67], [8.16, 5.84, 7.05], [10.27, 4.8, 3.69], [5.14, 4.09, 10.16], [4.32, 0.84, 6.24], [1.69, 1.05, 1.25], [3.29, 0.05, 3.42]], "Hf": [[2.68, 3.07, 5.12], [6.25, 8.18, 6.2], [1.64, 9.06, 6.49], [8.9, 9.1, 7.93], [1.43, 8.18, 3.23], [6.12, 6.88, 9.33], [7.73, 3.14, 3.58], [5.53, 0.79, 1.44], [4.36, 5.47, 3.88], [10.17, 1.24, 9.31], [3.12, 6.5, 1.08], [7.14, 0.5, 4.94], [0.42, 4.69, 9.1], [0.74, 6.08, 6.17], [8.84, 9.97, 1.45], [8.37, 5.86, 1.17], [6.09, 8.02, 2.51], [8.93, 8.29, 4.27], [6.49, 0.85, 8.74], [5.27, 3.71, 7.15], [3.15, 6.58, 8.16]], "Mg": [[7.16, 5.73, 4.56], [9.89, 3.03, 6.16], [3.24, 9.73, 9.28], [7.55, 3.14, 0.02], [0.12, 0.91, 4.1], [0.67, 7.79, 10.02], [1.87, 1.47, 7.46]], "O": [[4.66, 5.05, 8.64], [1.62, 2.86, 1.24], [5.39, 9.88, 5.72], [5.23, 2.83, 1.09], [9.6, 3.29, 10.13], [7.77, 7.1, 8.17], [9.58, 9.34, 9.92], [9.99, 2.84, 3.26], [6.73, 5.07, 10.24], [8.8, 0.06, 3.49], [3.7, 1.31, 4.63], [5.99, 2.93, 8.97], [5.49, 6.93, 4.68], [8.21, 9.48, 6.06], [6.48, 1.5, 3.29], [9.62, 6.17, 9.96], [1.81, 5.09, 7.6], [8.08, 3.86, 1.74], [0.37, 10.31, 7.63], [3.62, 4.56, 0.65], [4.95, 6.39, 2.08], [7.35, 1.21, 0.25], [2.74, 9.09, 4.53], [7.08, 7.45, 0.61], [0.55, 2.72, 8.12], [8.76, 4.61, 4.62], [6.74, 9.27, 8.21], [6.93, 9.63, 1.63], [0.3, 9.2, 4.87], [4.23, 7.42, 9.98], [1.05, 4.39, 5.02], [1.78, 0.63, 9.88], [1.84, 6.01, 9.87], [4.91, 0.25, 9.9], [0.14, 6.68, 4.24], [1.52, 0.07, 2.77], [1.89, 8.13, 1.22], [2.1, 8.29, 8.55], [6.95, 8.87, 4.14], [3.31, 3.73, 3.32], [10.1, 1.2, 1.08], [9.79, 8.38, 2.3], [8.35, 2.05, 5.3], [10.28, 7.73, 7.12], [6.83, 4.8, 6.67], [1.12, 1.81, 5.58], [8.48, 0.88, 8.28], [10.27, 5.06, 1.95], [4.0, 4.61, 5.73], [3.52, 2.45, 6.94], [3.14, 10.3, 7.23], [7.83, 6.75, 2.96], [5.93, 1.65, 6.74], [6.1, 4.31, 3.82], [2.41, 7.14, 6.25], [2.64, 6.48, 3.13], [4.61, 9.51, 2.55], [4.99, 7.34, 7.5], [8.04, 6.99, 5.69], [9.64, 4.95, 7.32], [3.46, 1.26, 1.88]]}}, "density": {"method": "The volume that VASP's r²SCAN+rVV10 gave after the learned potential's quench.", "known_error": "It was 4% from the measured density (root mean square) in 45 oxide glasses and dense films.", "g_per_cm3": 7.62}, "thermal_conductivity": {"method": "Calculated by the harmonic theory of Allen and Feldman, in r²SCAN+rVV10 without spin, by our plane-wave PAW DFT code. That relaxed the cell's atoms again at its volume, to 0.003 eV/Å, and found its force constants by perturbation theory, at 500 eV and Γ. They were interpolated to 4×4×4 wavevectors, with the long-ranged forces of the Born charges. A mode's diffusivity sums its couplings to the others by the heat flux, and we gave that sum's delta function a Gaussian's standard deviation of 1.3 meV, which is four spacings of the lower half of the modes. The modes have Bose–Einstein statistics, and the structure is frozen at every temperature. Anharmonicity, the long free paths of sound waves, any electrons' heat and a film's interfaces are left out.", "known_error": "It usually reads low, and it failed its check on films. For about 55 bulk oxide glasses at room temperature, it gave a median 0.8 of the measured value, and 0.65 to 1.1 for eight in ten. About a quarter of those were measured as diffusivities, which we multiplied by our own heat capacities. For 19 oxide and nitride films the median was 0.8 too, but that range was 0.5 to 1.6, and it predicted the changes between one laboratory's films no better than assuming none. In–Zn and In–Ga–Zn oxides read 0.45 to 0.75, and no oxide of Hf or Zr could be checked. Other temperatures are nearly unchecked, and the cold values can be much lower still, as Si₃N₄'s was at 100 K.", "at_300_k_w_per_m_k": 0.892, "along_x_y_and_z_at_300_k_w_per_m_k": [0.902, 0.882, 0.892], "by_temperature_w_per_m_k": {"100 K": 0.377, "150 K": 0.559, "200 K": 0.705, "250 K": 0.813, "300 K": 0.892, "400 K": 0.992, "500 K": 1.05, "600 K": 1.08}}, "dielectric_response": {"method": "Perturbation theory in r²SCAN+rVV10 by our DFT code, on a shifted 2×2×2 mesh, with the ions' part from the harmonic modes at Γ. One soft mode can dominate that part in a cell.", "known_error": "These weren't themselves checked against measurements. In 356 oxide cells both constants were a median 2% above those of a method in VASP, whose static constant erred by about 25% against measured oxides. That one was 1.6 to 1.8 times too high for five of nine films with much La or Zr, and only 0.4 to 0.6 of the four highest measured constants, those of Nb₂O₅, SrTa₂O₆, LaLuO₃ and a bismuth borate.", "electronic_dielectric_constant": 3.91, "static_dielectric_constant": 16.1, "mean_born_charges_e": {"Al": 2.96, "Hf": 4.83, "Mg": 2.14, "O": -2.3}}, "run_times": ["r²SCAN+rVV10 relaxation, perturbation theory with a field and Allen–Feldman sums in our DFT code (97 atoms): 573 s on 16 vCPUs (AMD EPYC)."]}